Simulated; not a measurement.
{"formula": "Tm3Ir4Ge13", "space_group": "Pm-3n", "property": "relaxed structure and formation energy", "method": {"name": "r²SCAN", "program": "our DFT code", "known_error": "On compounds of trivalent lanthanides with 4f in the core in our tests, it missed measured volumes by 1.5% and five formation enthalpies by 0.1 eV per atom on average. Its competing phases and elements may have used any of our builds. Put on one zero, their energies agreed within 0.13 meV per atom in nine of ten, but about one magnetic run in fifty ended in another state."}, "notes": ["A learned potential took the relaxation's first steps, and DFT finished it. No distortion of lower symmetry was looked for, except any that an order of spins or orbitals brings, so the crystal may be unstable against one.", "The values with spin–orbit coupling rest on a further run, with no atom moved. All the others leave it out. The coupling's change in the states at the Fermi level is from a coarse mesh of k-points, which in our tests left it up to 0.06 per eV per atom off.", "The hull is built from a list of measured and predicted phases of these elements, in the same method. Most of those were relaxed by a learned potential and then loosely by DFT, which in a few left the potential's cell as it was.", "The states at the Fermi level are averaged over about 0.1 eV.", "A label such as Ge1 counts that element's sites, in the structure's order.", "The formation energy is relative to hcp Tm (taken without spin, though weak 5d moments would lower that metal by about 25 meV per atom in r²SCAN with 4f frozen), fcc Ir and diamond Ge.", "Our list of phases has no other structure of this formula, so none was compared.", "Tm is calculated as trivalent, with its 4f electrons held in the core, so their moment and levels are left out. Its PAW file is pslibrary's, regenerated with an added f projector that was set by agreement with VASP.", "Holding 4f in the core leaves false steps in formation energy from one lanthanide to the next. The energy above the hull mostly cancels these steps. A frozen 4f shell overstates the lanthanides' contraction.", "Its values with spin–orbit coupling are our DFT code's without it, plus the changes that VASP finds in r²SCAN, since our DFT code can't add it with our PAW files that hold 4f electrons in the core."], "structure": {"cell": {"a": 8.937}, "sites": [["Tm", "6c", 0.25, 0, 0.5], ["Ir", "8e", 0.25, 0.25, 0.25], ["Ge", "2a", 0, 0, 0], ["Ge", "24k", 0, 0.1439, 0.3077]], "relaxed_in": "r²SCAN", "before_relaxation": {"source": "a calculated one from the Materials Project", "space_group": "Pm-3n", "cell": {"a": 9.028}, "sites": [["Tm", "6c", 0.25, 0, 0.5], ["Ir", "8e", 0.25, 0.25, 0.25], ["Ge", "2a", 0, 0, 0], ["Ge", "24k", 0, 0.1453, 0.3097]]}}, "values": {"formation_energy_eV_per_atom": -0.496, "energy_above_hull_meV_per_atom": 68, "band_gap_eV": 0.0, "states_at_fermi_level_per_eV_per_atom": 0.33, "unenhanced_sommerfeld_coefficient_mJ_per_K2_per_mol_of_atoms": 0.78, "density_g_per_cm3": 10.33, "volume_Å3_per_atom": 17.84, "magnetic_order_without_4f_moments": "none", "formation_energy_with_spin_orbit_eV_per_atom": -0.489, "band_gap_with_spin_orbit_eV": 0.0, "states_at_fermi_level_with_spin_orbit_per_eV_per_atom": 0.32, "dimensions_of_bonding": 3, "is_polar": false, "nearest_neighbours_Å": {"Ir–Ge": 2.48, "Ge–Ge": 2.57, "Tm–Ge": 3.1}, "neighbours": {"Tm": "12 Ge (8 at 3.10 and 4 at 3.22 Å) and 4 Ir at 3.16 Å", "Ir": "6 Ge at 2.48 Å and 3 Tm at 3.16 Å", "Ge1": "12 Ge at 3.04 Å [distorted icosahedron]", "Ge2": "2 Ir at 2.48 Å, 4 Ge (1 at 2.57, 1 at 3.04 and 2 at 3.08 Å) and 3 Tm (2 at 3.10 and 1 at 3.22 Å)"}, "lowest_mixture_of_other_formulas": [{"formula": "Ge", "share_of_atoms": 0.383}, {"formula": "TmIrGe2", "space_group": "Immm", "share_of_atoms": 0.333, "formation_energy_eV_per_atom": -0.853, "structure_is_by_analogy": true}, {"formula": "Tm4Ir7Ge6", "space_group": "Im-3m", "share_of_atoms": 0.283, "formation_energy_eV_per_atom": -0.988, "structure_is_from": "the Materials Project"}], "energy_above_that_mixture_meV_per_atom": 68}, "notes_on_the_results": {"notes": ["The relaxed crystal is itself among the listed phases, one from the Materials Project, and the Materials Project or the COD lists a sample in its space group.", "No lower state came from starting with parallel spins."]}, "run_times": {"relaxation_and_ground_state": ["The learned potential PET-OMat, first guess at the structure, which DFT may not use (40 atoms): 13 s on 4 vCPUs (AMD EPYC).", "Our DFT code, r²SCAN single point, 3 runs (40 atoms, spin-polarised): from 14 s (3×3×3 k-mesh) to 30 s (54 k-points, light settings) on 16 vCPUs (Intel Xeon), summing to 63 s.", "Our DFT code, r²SCAN single point (40 atoms, 54 k-points, light settings): 35 s on 4 vCPUs (Intel Xeon).", "Our DFT code, r²SCAN relaxation, 2 runs (40 atoms): 27 s (128 k-points, 4 steps) and 35 s (54 k-points, 6 steps) on 16 vCPUs (Intel Xeon).", "Our DFT code, r²SCAN single point with band energies (40 atoms, 5×5×5 k-mesh, bands at 36 k-points): 36 s on 16 vCPUs (Intel Xeon)."]}}